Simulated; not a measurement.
{"subject": "Diffusion of one Mo adatom at an A step (with a square microfacet) of Os(0001)", "series": ["Adatoms at an A step (with a square microfacet) of Os(0001), in which the adatom changes", "Mo adatoms at an A step (with a square microfacet) of metals' close-packed faces, in which the substrate's metal changes"], "substrate": "The cell has Os₁₀₈ and one adatom, in 8.19 × 19.40 Å at 90°, and is 24.6 Å high. It was cut from the hcp crystal (a = 2.731 Å in r²SCAN+rVV10, and r²SCAN+rVV10's c/a of 1.578), with close-packed rows along x, and its lowest 54 atoms are held. The slab is the vicinal (1 0 -1 8) face, whose straight steps have no kinks and lie only four or five rows apart. The clean slab was relaxed in each semilocal method, also from one random shake, which found nothing lower by over 0.02 eV. No other reconstruction was tried, whatever the real face does.", "method": {"r²SCAN+rVV10": "Plane-wave PAW in the DFT code, with a cutoff of 570 eV (the middle of a smooth one), 4 × 2 k-points shifted off Γ, Gaussian smearing of 0.15 eV extrapolated to zero, and a dipole correction. Spin is collinear, with a free moment. Each site and saddle is converged to 0.03 eV/Å on DFT's own forces, and each saddle's DFT curvature along its path is negative or nearly zero, unless a doubt says otherwise. Forces had an SCF tolerance of 1e-6 eV an atom, which is looser than the default. Each energy had the default, and the program's search for lower electronic states.", "PBEsol": "Converged in the same way at its own lattice constant (-0.1%), with a cutoff of 420 eV. Its points began at r²SCAN+rVV10's, and it had no search of its own for other sites or paths.", "RPBE": "Converged in the same way at its own lattice constant (+1.2%), with a cutoff of 420 eV. Its points began at r²SCAN+rVV10's, and it had no search of its own for other sites or paths.", "search": "The learned potential PET-MAD-S v1.6.0, corrected to this case's 36 r²SCAN+rVV10 points, proposed the structures. From 18 unlike places it found 7 sites and traced 4 paths between sites, and 2 exchanges with one surface atom, of which DFT followed the lowest if it came within about 0.6 eV of the hops. Every energy here is DFT's, but which sites a saddle joins, and the stability of each point in other directions, rest on that corrected potential.", "left_out": "The energies have no zero-point or thermal part, and no spin–orbit coupling. The cell is neutral, and the surface has no defects but those named."}, "known_errors": ["Against 5 measured barriers along steps, r²SCAN+rVV10's median error is 35% (0.27 eV), and against 10 measured Ehrlich–Schwoebel barriers it is 0.15 eV (120% of their mean size), with 0.68 eV the worst. PBEsol's are 39% and 136%, and RPBE's 30% and 98%. Always guessing the median measured value would err by 18% and 0.05 eV (44%), so both miss our marks. It was noticed afterwards that one measured descent probably counts from a trap at the step's brink. Counted so, r²SCAN+rVV10's median error falls to 0.10 eV (85%), which still misses. Real steps have kinks, at which descent can be easier. On flat faces, mostly of metals, r²SCAN+rVV10's barriers have a median error of 26% against 87 measurements, which misses our mark of 20%.", "Against 26 measured adsorption energies of metal atoms, nearly all on metals, r²SCAN+rVV10's median error is 26% (0.53 eV; always guessing the measured median gives 15%), and it binds too strongly in 21. That misses our mark of 10%.", "A harder search from other starts, begun on another potential, was made for 7 random cases of this sort (1 slower one had not ended, and may do worse). It changed none of 27 barriers by over 0.03 eV, and 1 more had a value in only one of the searches. Rearranged structures are only met by chance, and it met one over 0.1 eV below the usual search's lowest in none of those cases.", "In 4 random cases at steps, one more layer with a finer k-mesh and more vacuum changed barriers by a mean of 0.02 eV (4% of their mean size) and at most 0.05 eV, and adsorption energies by a mean of 0.01 eV (1% or less of their mean size) and at most 0.01 eV. It changed one case's Ehrlich–Schwoebel barriers by more, from +0.09 to -0.06 eV by a hop, and from -0.07 to -0.16 by exchange. Wider terraces weren't tried. "], "meanings": "An adsorption energy is from the clean slab and the free atom, and is negative where the atom binds. The terrace's hop runs along the step, between the first and second rows behind the edge's own. A barrier for descending counts from the lowest site at the brink, or from the terrace's if the brink has none. An Ehrlich–Schwoebel barrier is the descent's saddle less that of the terrace's hop. In an exchange the adatom takes the place of an atom of the edge, and pushes it out to the step's foot. Exchange on the terrace and along the foot isn't covered, though on some (100) faces it is the terrace's easier move.", "energies_eV": {"barrier for hopping on the terrace": {"r²SCAN+rVV10": 0.678, "PBEsol": 0.681, "RPBE": 0.643}, "barrier for hopping along the step's foot": {"r²SCAN+rVV10": 1.463, "PBEsol": 1.493, "RPBE": 1.376}, "barrier for descending by a hop": {"r²SCAN+rVV10": 1.045, "PBEsol": 1.21, "RPBE": 1.018}, "barrier for descending by exchange": {"r²SCAN+rVV10": 1.035, "PBEsol": 1.042, "RPBE": 0.995}, "adsorption energy at the step's foot": {"r²SCAN+rVV10": -6.532, "PBEsol": -7.548, "RPBE": -6.074}}, "agreement_between_methods": ["The barrier for hopping along the step's foot spans 0.117 eV among these 3 methods, or 8% of their mean size.", "The adsorption energy at the step's foot spans 1.474 eV among these 3 methods, or 22% of their mean size.", "Of descent by a hop and descent by exchange, descent by exchange is lower in PBEsol and RPBE, while the two lie within 0.02 eV in r²SCAN+rVV10.", "They agree on the sign of each energy that more than one of them gives."], "rates_per_second": {"about": "At 25, 100, 250 and 400 °C, for crossing one copy of that saddle from the site that its barrier counts from, by transition-state theory with no tunnelling or recrossing. Every method takes r²SCAN+rVV10's prefactors, which treat the adatom alone, on a held slab, as a quantum harmonic oscillator. The prefactors haven't been checked against measurements, and an error of 0.1 eV in a barrier changes a rate 49-fold at 25 °C and 5.6-fold at 400 °C.", "hopping on the terrace": {"prefactor": "3.2e12, 3.2e12, 3.2e12, 3.2e12 (from vibrations of 3.8, 3.8 and 8.0 THz at the site, and 4.7 and 7.8 THz across the saddle)", "r²SCAN+rVV10": "1.1e1, 2.2e3, 9.4e5, 2.7e7", "PBEsol": "9.9e0, 2.0e3, 8.8e5, 2.5e7", "RPBE": "4.3e1, 6.6e3, 2.0e6, 4.9e7", "fastest_over_slowest": "4.4, 3.3, 2.3, 1.9"}, "hopping along the step's foot": {"prefactor": "5.9e12, 5.9e12, 5.8e12, 5.8e12 (from vibrations of 3.8, 4.0 and 7.1 THz at the site, and 2.5 and 7.4 THz across the saddle)", "r²SCAN+rVV10": "1.1e-12, 1.0e-7, 4.7e-2, 6.5e1", "PBEsol": "3.4e-13, 4.0e-8, 2.4e-2, 3.9e1", "RPBE": "3.3e-11, 1.5e-6, 3.2e-1, 2.9e2", "fastest_over_slowest": "95, 38, 13, 7.5"}, "descending by a hop": {"prefactor": "5.8e12, 5.7e12, 5.6e12, 5.6e12 (from vibrations of 3.5, 4.1 and 8.0 THz at the site, and 3.5 and 6.0 THz across the saddle)", "r²SCAN+rVV10": "1.3e-5, 4.4e-2, 4.8e2, 8.4e4", "PBEsol": "2.1e-8, 2.6e-4, 1.2e1, 4.9e3", "RPBE": "3.6e-5, 1.0e-1, 8.8e2, 1.3e5", "fastest_over_slowest": "1.8e3, 3.9e2, 71, 27"}, "descending by exchange": {"prefactor": "3.2e12, 3.2e12, 3.2e12, 3.2e12 (assumed to be that for hopping on the terrace, so these rates may be tenfold off or more)", "r²SCAN+rVV10": "1.0e-5, 3.4e-2, 3.4e2, 5.7e4", "PBEsol": "7.8e-6, 2.7e-2, 2.9e2, 5.0e4", "RPBE": "4.9e-5, 1.2e-1, 8.3e2, 1.1e5", "fastest_over_slowest": "6.2, 4.3, 2.8, 2.2"}}, "sites_and_saddles_in_r²SCAN+rVV10": {"terrace site": {"nearest_neighbours_A": "3 Os at 2.40", "distance_beyond_the_edge's_row_A": -2.98, "height_over_the_edge's_row_A": 1.82, "most_displaced_atom_of_the_slab": "Os, by 0.14 Å", "adatom's_Bader_charge_e": 0.54, "adatom's_Hirshfeld_moment_muB": 0.04, "cell's_moment_muB": 1.27, "change_in_the_work_function_eV": -0.51, "atoms_around_the_adatom_A": "Mo 0.00 0.00 0.00; Os 1.46 1.18 -1.49; Os -1.46 1.18 -1.49; Os 0.00 -1.27 -2.04; Os 0.00 3.36 -1.11; Os 2.76 -1.19 -2.11; Os -2.76 -1.19 -2.11; Os 0.00 0.83 -3.82"}, "saddle on the terrace": {"energy_over_the_terrace_site_eV": 0.678, "nearest_neighbours_A": "1 Os at 2.32, 1 Os at 2.33, 1 Os at 2.70", "distance_beyond_the_edge's_row_A": -3.53, "height_over_the_edge's_row_A": 1.83, "most_displaced_atom_of_the_slab": "Os, by 0.18 Å", "adatom's_Bader_charge_e": 0.54, "adatom's_Hirshfeld_moment_muB": 0.0, "cell's_moment_muB": 1.29, "change_in_the_work_function_eV": -0.5, "adatom's_rough_share_of_the_motion_along_the_path": 0.92, "atoms_around_the_adatom_A": "Mo 0.00 0.00 0.00; Os 0.98 -0.78 -1.95; Os -0.55 1.80 -1.38; Os -1.80 -0.67 -1.90; Os 2.29 1.69 -1.43; Os -0.44 -2.95 -2.52; Os -3.22 1.70 -1.47; Os 0.90 1.36 -3.69; Os 0.91 3.93 -1.01"}, "site at the brink": {"energy_over_the_terrace_site_eV": 0.014, "nearest_neighbours_A": "2 Os at 2.37, 1 Os at 2.45", "distance_beyond_the_edge's_row_A": -0.54, "height_over_the_edge's_row_A": 1.79, "most_displaced_atom_of_the_slab": "Os, by 0.15 Å", "adatom's_Bader_charge_e": 0.5, "adatom's_Hirshfeld_moment_muB": 0.0, "cell's_moment_muB": 0.52, "change_in_the_work_function_eV": -0.45, "atoms_around_the_adatom_A": "Mo 0.00 0.00 0.00; Os -1.45 1.03 -1.57; Os 1.45 1.03 -1.57; Os 0.00 -1.33 -2.06; Os -2.75 -1.24 -2.10; Os 2.75 -1.24 -2.10; Os 0.00 0.75 -3.77"}, "saddle of the descent by a hop": {"energy_over_the_terrace_site_eV": 1.059, "nearest_neighbours_A": "2 Os at 2.35", "distance_beyond_the_edge's_row_A": 0.97, "height_over_the_edge's_row_A": 1.71, "most_displaced_atom_of_the_slab": "Os, by 0.06 Å", "adatom's_Bader_charge_e": 0.47, "adatom's_Hirshfeld_moment_muB": 1.74, "cell's_moment_muB": 1.83, "change_in_the_work_function_eV": -0.5, "adatom's_rough_share_of_the_motion_along_the_path": 0.96, "atoms_around_the_adatom_A": "Mo 0.00 0.00 0.00; Os 1.38 -0.55 -1.82; Os -1.38 -0.55 -1.82; Os 0.00 -2.73 -2.35; Os 1.37 1.60 -3.48; Os -1.37 1.60 -3.48; Os 0.00 -0.74 -4.04"}, "saddle of the descent by exchange": {"energy_over_the_terrace_site_eV": 1.05, "nearest_neighbours_A": "1 Os at 2.30, 1 Os at 2.47, 1 Os at 2.68, 1 Os at 2.69", "distance_beyond_the_edge's_row_A": -0.43, "height_over_the_edge's_row_A": 1.16, "most_displaced_atom_of_the_slab": "Os, by 1.54 Å, with its neighbours 1 Mo at 2.30, 1 Os at 2.43, 1 Os at 2.44 Å", "adatom's_Bader_charge_e": 0.65, "adatom's_Hirshfeld_moment_muB": 0.16, "cell's_moment_muB": 0.18, "change_in_the_work_function_eV": -0.31, "adatom's_rough_share_of_the_motion_along_the_path": 0.36, "atoms_around_the_adatom_A": "Mo 0.00 0.00 0.00; Os -1.07 1.94 -0.64; Os 1.09 -1.60 -1.54; Os 2.39 0.69 -1.00; Os -1.65 -1.53 -1.48; Os -3.11 0.65 -0.98; Os 1.06 0.50 -3.19; Os -1.62 0.52 -3.12; Os -0.25 2.87 -2.74; Os -0.28 -1.81 -3.72"}, "site at the step's foot": {"nearest_neighbours_A": "2 Os at 2.48, 2 Os at 2.62, 1 Os at 2.71", "distance_beyond_the_edge's_row_A": 2.3, "height_over_the_edge's_row_A": -0.03, "most_displaced_atom_of_the_slab": "Os, by 0.08 Å", "adatom's_Bader_charge_e": 0.69, "adatom's_Hirshfeld_moment_muB": 0.0, "cell's_moment_muB": 0.42, "change_in_the_work_function_eV": -0.2, "atoms_around_the_adatom_A": "Mo 0.00 0.00 0.00; Os 1.41 -0.11 -2.04; Os -1.41 -0.11 -2.04; Os 1.35 -2.20 -0.46; Os -1.35 -2.20 -0.46; Os 0.00 2.21 -1.57; Os 0.00 -2.44 -2.63; Os 2.75 2.18 -1.64; Os -2.75 2.18 -1.64; Os 0.00 1.12 -4.02"}, "saddle along the step's foot": {"energy_over_the_terrace_site_eV": -0.053, "nearest_neighbours_A": "1 Os at 2.32, 1 Os at 2.54, 1 Os at 2.59", "distance_beyond_the_edge's_row_A": 2.96, "height_over_the_edge's_row_A": -0.15, "most_displaced_atom_of_the_slab": "Os, by 0.12 Å", "adatom's_Bader_charge_e": 0.67, "adatom's_Hirshfeld_moment_muB": 0.0, "cell's_moment_muB": 0.45, "change_in_the_work_function_eV": -0.24, "adatom's_rough_share_of_the_motion_along_the_path": 0.93, "atoms_around_the_adatom_A": "Mo 0.00 0.00 0.00; Os -0.06 -0.81 -2.17; Os 1.34 1.49 -1.56; Os -1.44 1.48 -1.56; Os -0.05 -2.82 -0.49; Os 2.69 -0.76 -2.11; Os -2.80 -0.76 -2.12; Os 2.69 -2.91 -0.49; Os -0.05 3.86 -1.14; Os -2.79 -2.91 -0.49"}}, "clean_surface": {"work_function_eV": {"r²SCAN+rVV10": 5.12, "PBEsol": 5.11, "RPBE": 4.85}}, "free_atom": {"moment_muB": {"r²SCAN+rVV10": 6.0, "PBEsol": 6.0, "RPBE": 6.0}}, "run_times": ["r²SCAN+rVV10 relaxation of a bulk metal in the DFT code (2 atoms): 18 s on 8 vCPUs (AMD EPYC).", "r²SCAN+rVV10 relaxation of a clean slab (108 atoms): 1,868 s on 32 vCPUs (AMD EPYC).", "search for sites and paths on the learned potential PET-MAD-S v1.6.0 (109 atoms): 276 s on 8 vCPUs (Intel Xeon).", "single points that steer the search, in the DFT code, with no result as it ran out of memory, 4 runs: 469 to 1,708 s each on 16 vCPUs (AMD EPYC, Intel Xeon).", "r²SCAN+rVV10 single points that steer the search in the DFT code, 4 runs (109 atoms): 1,131 to 2,933 s each on 32 vCPUs (AMD EPYC, AMD EPYC 9755).", "r²SCAN+rVV10 single points that steer the search in the DFT code, 2 runs (109 atoms): 1,693 to 3,040 s each on 16 vCPUs (AMD EPYC, AMD EPYC 9755).", "search for sites and paths on the learned potential PET-MAD-S v1.6.0, corrected to the DFT points so far, 3 runs (109 atoms): 428 to 672 s each on 8 vCPUs (AMD EPYC).", "convergence of a site or saddle in the DFT code, with no result as it ran out of memory, 7 runs: 607 to 2,740 s each on 16 vCPUs (AMD EPYC, Intel Xeon).", "r²SCAN+rVV10 points that settle a minimum, and its search for lower states, in the DFT code, 3 runs (109 atoms): 2,637 to 3,479 s each on 32 vCPUs (AMD EPYC, Intel Xeon).", "r²SCAN+rVV10 points that settle a saddle, and its search for lower states, in the DFT code, 4 runs (109 atoms): 2,766 to 9,045 s each on 32 vCPUs (AMD EPYC, Intel Xeon).", "r²SCAN+rVV10 single point of a clean slab, with the search for lower states, in the DFT code (108 atoms): 1,524 s on 32 vCPUs (AMD EPYC).", "r²SCAN+rVV10 states of a free atom in the DFT code (1 atoms): 34 s on 8 vCPUs (AMD EPYC).", "vibrations of the adatom in the DFT code, with no result as it ran out of memory, 6 runs: 733 to 2,376 s each on 16 vCPUs (AMD EPYC, Intel Xeon).", "r²SCAN+rVV10 single points for the adatom's vibrations in the DFT code, 6 runs (109 atoms): 870 to 2,528 s each on 32 vCPUs (AMD EPYC, Intel Xeon).", "PBEsol relaxation of a bulk metal in the DFT code (2 atoms): 9 s on 8 vCPUs (AMD EPYC).", "PBEsol relaxation of a clean slab, 2 runs (108 atoms): 110 to 614 s each on 16 vCPUs (AMD EPYC, Intel Xeon).", "PBEsol single point of a clean slab, with the search for lower states, in the DFT code (108 atoms): 549 s on 16 vCPUs (AMD EPYC).", "PBEsol states of a free atom in the DFT code (1 atoms): 10 s on 8 vCPUs (AMD EPYC).", "PBEsol points that settle a minimum, and its search for lower states, in the DFT code, 3 runs (109 atoms): 706 to 1,305 s each on 16 vCPUs (AMD EPYC, Intel Xeon).", "PBEsol points that settle a saddle, and its search for lower states, in the DFT code, 4 runs (109 atoms): 897 to 2,664 s each on 16 vCPUs (AMD EPYC, Intel Xeon).", "RPBE relaxation of a bulk metal in the DFT code (2 atoms): 9 s on 8 vCPUs (AMD EPYC).", "RPBE relaxation of a clean slab, 2 runs (108 atoms): 54 to 1,249 s each on 16 vCPUs (AMD EPYC, Intel Xeon).", "RPBE single point of a clean slab, with the search for lower states, in the DFT code (108 atoms): 1,956 s on 16 vCPUs (Intel Xeon).", "RPBE states of a free atom in the DFT code (1 atoms): 9 s on 8 vCPUs (AMD EPYC).", "RPBE points that settle a minimum, and its search for lower states, in the DFT code, 3 runs (109 atoms): 1,020 to 2,062 s each on 16 vCPUs (AMD EPYC, Intel Xeon).", "RPBE points that settle a saddle, and its search for lower states, in the DFT code, 4 runs (109 atoms): 1,434 to 2,948 s each on 16 vCPUs (Intel Xeon)."]}